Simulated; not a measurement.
{"formula": "Sr3SiO", "space_group": "Imma", "property": "refractive index and optical absorption", "method": {"name": "r²SCAN+rVV10 by independent particles, moved to HSE06's gap, without excitons, local fields, phonons or spin–orbit coupling", "program": "dft", "known_error": "In our tests on 54 crystals with direct gaps over 1.2 eV, it missed the refractive index measured below the gap by 3% on average, while Abbe numbers were about a quarter too high, and absorption near the edge was often only half the measured."}, "notes": ["The remaining notes are on the crystal's structure and ground state.", "A measured crystal that otherwise matches it is reported with a distortion to a lower symmetry, which the calculated one lacks."], "caution": "Some of these results are doubtful; see the notes after them.", "values": {"refractive_index_at_long_wavelengths": 3.44, "electronic_permittivity": 11.8, "refractive_index_at_589_nm": 3.38, "refractive_index_at_589_nm_by_polarisation": {"along a": 3.33, "along b": 3.41, "along c": 3.4}, "birefringence_at_long_wavelengths": 0.082, "birefringence_at_589_nm": 0.076, "abbe_number": null, "onset_of_direct_absorption_at_1_per_μm_eV": 0.62, "onset_above_band_gap_eV": 0.05, "onset_of_direct_absorption_at_10_per_μm_eV": 1.31, "direct_absorption_at_589_nm_per_μm": 23, "efficiency_of_an_ideal_solar_cell_0.5_μm_thick_by_direct_absorption_percent": 17.3}, "structure": {"cell": {"a": 7.077, "b": 10.032, "c": 7.121}, "sites": [["Sr", "4e", 0, 0.25, 0.0594], ["Sr", "8g", 0.25, 0.5308, 0.25], ["Si", "4e", 0, 0.25, 0.504], ["O", "4a", 0, 0, 0]], "relaxed_in": "r²SCAN+rVV10", "starting_structure": "a guess, made by putting other elements into another crystal's structure, and relaxing or resizing it with learned potentials"}, "measured": ["The measured optical gap is 0.84 eV, from a Tauc plot for a direct gap, at room temperature, by diffuse reflectance, on a pressed powder, for the crystal whose published structure has space group Pnma (Ohashi et al., 2020).", "A measured optical gap includes the effect of vibrations, which usually narrow it, by as much as 1 eV in the widest gaps. The exciton's binding lowers it too, and only some calculations include that. It can lie above a calculated one where the gap is indirect or forbidden, or where it is read from a Tauc plot, which depends on the kind of transition that is assumed."], "ground_state": {"method": "r²SCAN+rVV10", "program": "dft", "energy_above_hull_meV_per_atom": 0, "magnetic_order": "none"}, "notes_on_the_results": {"notes": ["Every transition is moved up by 0.22 eV, which makes the least direct gap 0.57 eV, as in HSE06. That is also its band gap.", "The transition across r²SCAN+rVV10's least direct gap, at Γ, is allowed: its Kane energy 2|p|²/m is 2.00 eV, as a mean over polarisations (4.1 along a, 0.00 along b and 1.9 along c). That is summed over the 2 transitions within about 0.03 eV of the lowest. Another strong transition lies only 0.09 eV higher, and isn't counted.", "The polarisations' onsets lie close together: their spread, from where one reaches 1 per μm to where all do, is 0.04 eV.", "Up to 8 eV, the mean ε₂, smoothed, has a peak of 12 at 3.0 eV.", "Light of 589 nm lies above the direct gap, so the index there is the real part of a complex one, which we haven't tested and which can change fast with the wavelength. The mean index rises by 0.1102 from 656 to 486 nm, for an Abbe number of 21.6, which doesn't count, since the crystal absorbs at or near those wavelengths.", "Sunlight (AM1.5G) offers 63.8 mA/cm² above the band gap of 0.57 eV, of which a film 500 nm thick on a mirror, with no reflection at its front, absorbs 62.0. With only the radiative loss of a perfect absorber with that gap, a film's efficiency would be 17.3%.", "The onsets share the error of HSE06's gap. In our tests on 27 semiconductors to which it gave under 1 eV, HSE06 missed the measured gap by 0.2 eV on average.", "The remaining notes are on the crystal's structure and ground state.", "In r²SCAN+rVV10, a gap as narrow as this crystal's is often half the real one, or less."]}, "run_times": {"this_property": ["HSE06 single point (10 atoms, 4×4×4 k-mesh): 14 s on 16 vCPUs (AMD EPYC).", "r²SCAN+rVV10 single point with independent-particle optics, 2 runs (10 atoms, 5×5×5 k-mesh): 25 s (1 k-point for the optics, 44 empty bands) and 4.1 min (77 empty bands) on 4 vCPUs (AMD EPYC).", "Together these used 22 vCPU-minutes."]}}